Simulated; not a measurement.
{"formula": "Y2BiIrO8", "space_group": "Cmmm", "property": "a calculation that gave no result", "of": {"calculation": "magnetocrystalline anisotropy", "settings": {"functional": "r2SCAN", "self-consistent": false}}, "method": {"name": "magnetocrystalline anisotropy, for the crystal as relaxed in r²SCAN", "program": "dft"}, "notes": ["The remaining notes are on the crystal's structure and ground state.", "The magnetic orders were compared without spin–orbit coupling, which is strong on Ir, and can change which is lowest.", "r²SCAN can choose the wrong magnetic order, or give one to a crystal that really has none."], "caution": "The crystal's structure or ground state is in some doubt; see the notes after the results.", "structure": {"cell": {"a": 6.93, "b": 7.125, "c": 6.652}, "sites": [["Y", "4k", 0, 0, 0.2552], ["Bi", "2b", 0.5, 0, 0], ["Ir", "2c", 0.5, 0, 0.5], ["O", "4g", 0.1991, 0, 0], ["O", "4h", 0.2258, 0, 0.5], ["O", "8n", 0, 0.3209, 0.2705]], "relaxed_in": "r²SCAN", "starting_structure": "a calculated one from the Alexandria database"}, "ground_state": {"method": "r²SCAN", "program": "dft", "energy_above_hull_meV_per_atom": 39, "magnetic_order": "antiferromagnetic"}, "notes_on_the_results": {"notes": ["The anisotropy is not settled, since the spins' response to spin–orbit coupling could not be solved in second variation. Self-consistent runs, which don't need that response, weren't made.", "The remaining notes are on the crystal's structure and ground state.", "Without a U, the gap in r²SCAN of a compound with moments on an open d shell can be several times too narrow."]}, "run_times": {"this_calculation": ["r²SCAN single point with force-theorem magnetic anisotropy, stopped by an error (24 atoms, 32 k-points, spin-polarised): 28 s on 16 vCPUs (AMD EPYC).", "r²SCAN single point (24 atoms, 32 k-points, spin-polarised): 34 s on 4 vCPUs (AMD EPYC).", "pymatgen, Ewald sums of magnetic dipoles: 1 s on 4 vCPUs (AMD EPYC).", "Together these used 9.8 vCPU-minutes."]}}